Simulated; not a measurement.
{"formula": "Ba4SeS3", "space_group": "Cmmm", "property": "large polarons", "method": {"name": "r²SCAN+rVV10, by Fröhlich's model and Feynman's solution of it, from the band masses, the Born charges and the vibrations at Γ, with the response to a field in r²SCAN", "program": "dft", "known_error": "In our tests on six simple semiconductors and halides, the electrons' coupling lay within 20% of the value that follows from measurements in five (listed by Devreese, arXiv:cond-mat/0004497) and was half of it in CuCl (whose measured phonon we took from memory), and holes, edges of d or f bands and compounds of Pb, Bi or Po weren't tested."}, "notes": ["Spin–orbit coupling is left out. Where an edge is made of the levels of Se, other than s levels, it can change that carrier's mass severalfold, and the other values change with the mass.", "Masses are in electron masses, at the polar phonons' energy from each band edge, and α is the Fröhlich coupling. The model leaves out short-range forces, which can trap a carrier whatever its α.", "Here k is in the reciprocal vectors of the cell that is given.", "The remaining notes are on the crystal's structure and ground state.", "The gap in r²SCAN+rVV10 is typically 20 to 30% too narrow, by our tests."], "caution": "Some of these results are doubtful; see the notes after them.", "values": {"electron_frohlich_coupling": null, "electron_polaron_binding_meV": null, "electron_polaron_mass_m_e": null, "hole_frohlich_coupling": 2.95, "hole_polaron_binding_meV": 90, "hole_polaron_mass_m_e": 1.6, "mean_longitudinal_polar_phonon_meV": 29}, "structure": {"cell": {"a": 9.118, "b": 12.894, "c": 4.558}, "sites": [["Ba", "4g", 0.2446, 0, 0], ["Ba", "4j", 0, 0.2473, 0.5], ["Se", "2c", 0.5, 0, 0.5], ["S", "2d", 0, 0, 0.5], ["S", "4e", 0.25, 0.25, 0]], "relaxed_in": "r²SCAN+rVV10", "starting_structure": "a calculated one from the Alexandria database"}, "ground_state": {"method": "r²SCAN+rVV10", "program": "dft", "energy_above_hull_meV_per_atom": 5, "magnetic_order": "none"}, "notes_on_the_results": {"notes": ["ε∞ is 4.51 and ε₀ is 12.6, and 1/ε∞ − 1/ε₀, as a mean over directions, is 0.142. The longitudinal polar modes that screen most lie at about 29 meV.", "Electrons, at Γ: the conductivity mass is 0.43, and α uses ⟨√m⟩² = 0.47. Summed over the polar modes, α is 2.11, and with a mean phonon of 29 meV the length √(ħ/2mω) is 16.7 Å. The polaron is bound by 63.3 meV, and its mass is 0.68. With the band's anisotropy, the coupling is taken to add to the polaron's mass as α = 2.35 would in a round band. By direction and band, the masses run from about 0.32 to 1.2 or more, so one mass stands for them only roughly. None of these numbers for the electrons counts as a value, since in r²SCAN+rVV10 another valley at the zone-boundary point k = (0, 1, 0.5), or a flat stretch of the band, lies within 0.05 eV of their edge, and the model leaves that out.", "Holes, at Γ: the conductivity mass is 0.81, and α uses ⟨√m⟩² = 0.92, over 3 bands. Summed over the polar modes, α is 2.95, and with a mean phonon of 29 meV the length √(ħ/2mω) is 12.0 Å. The polaron is bound by 89.5 meV, and its mass is 1.6. With the band's anisotropy, the coupling is taken to add to the polaron's mass as α = 3.26 would in a round band. The bands' mixing, which is left out, would make the polaron heavier. By direction and band, the masses run from about 0.28 to 2.5 or more, so one mass stands for them only roughly. Another valley at the zone-boundary point k = (0, 1, 0.5), 0.14 eV further from the gap, is left out."]}, "run_times": {"this_property": ["r²SCAN+rVV10 finite-difference Γ-point phonons with their ground state (8 atoms, 54 k-points): 26 s on 16 vCPUs (AMD EPYC).", "r²SCAN DFPT permittivity and Born charges with their ground state (8 atoms, 54 k-points, further k-points of its own for the field's response): 15 s on 16 vCPUs (AMD EPYC).", "r²SCAN+rVV10 single point with band energies, 6 runs (8 atoms, 32 k-points): from 4 s (bands at 1 k-point) to 12 s (bands at 7 k-points) on 4 vCPUs, summing to 48 s.", "Together these used 14 vCPU-minutes."]}}